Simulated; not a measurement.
{"formula": "KNiAl2(PO4)3·2H2O", "space_group": "C2/c", "property": "electric field gradients and quadrupole couplings", "method": {"name": "r²SCAN+U (U = 2.4 eV on Ni)", "program": "our DFT code", "known_error": "In our tests on 74 crystals, none a known magnet or with a U, 83 quadrupole couplings lay typically 10% from the measured ones, but small ones can be far off, and in four salts with nearly degenerate d orbitals Fe's Mössbauer splittings were mostly 1.6 to 3 times too large."}, "notes": ["The gradients are for atoms at rest. Vzz is the tensor's principal value of largest size. A coupling is the size of eQVzz/h, for the isotope's tabulated quadrupole moment Q (Stone, IAEA, INDC(NDS)-0833, 2021). A site's number counts its element's sites in the structure's order.", "The gradient at Ni is less sure than the known error says. In our repeats of gradients over 0.3 × 10²¹ V/m² that passed our other checks, our DFT code's and VASP's sizes differed by over a quarter at 17 of 48 sites of Ni and 12 of 44 of Ir, against 4% of all others.", "The gradients are those of the magnetic state, whose order, uneven filling of the orbitals or slight distortion can give a site a gradient or an asymmetry that the structure's symmetry forbids. Where it makes a site's atoms differ, the largest is given. An NQR line leaves out the hyperfine field of that order, which would split it.", "Our tests had no ²H. Where water or a CH₃, NH₃ or NH₄ group turns, a measured coupling is an average, and can be far smaller.", "The remaining notes are on the crystal's structure and ground state.", "In our tests on oxides of divalent Mn or Ni, the gap in r²SCAN with a U was mostly too narrow, by up to 1.8 eV.", "r²SCAN+U can choose the wrong magnetic order, or give one to a crystal that really has none."], "caution": "Some of these results are doubtful; see the notes after them.", "structure": {"cell": {"a": 13.067, "b": 10.074, "c": 8.709, "beta": 107.88}, "sites": [["K", "4e", 0, 0.1361, 0.25], ["Ni", "4e", 0, 0.7777, 0.25], ["Al", "8f", 0.1712, 0.4234, 0.5724], ["H", "8f", 0.1461, 0.2773, 0.0471], ["H", "8f", 0.1498, 0.127, 0.9985], ["P", "4e", 0, 0.5027, 0.25], ["P", "8f", 0.2086, 0.1247, 0.6751], ["O", "8f", 0.0621, 0.4121, 0.3876], ["O", "8f", 0.0727, 0.3996, 0.6946], ["O", "8f", 0.0963, 0.0957, 0.6822], ["O", "8f", 0.1026, 0.2038, 0.9878], ["O", "8f", 0.2052, 0.4171, 0.1655], ["O", "8f", 0.2257, 0.0462, 0.5332], ["O", "8f", 0.2323, 0.2723, 0.6574]], "relaxed_in": "r²SCAN+U (U = 2.4 eV on Ni)", "starting_structure": "a calculated one from the Materials Project"}, "values": {"sites": {"K": {"Vzz_1e21_V_per_m2": 1.89, "asymmetry": 0.34, "isotope": "39K", "quadrupole_coupling_size_MHz": 2.76, "highest_NQR_line_MHz": 1.41}, "Ni": {"Vzz_1e21_V_per_m2": -0.8, "asymmetry": 0.88, "isotope": "61Ni", "quadrupole_coupling_size_MHz": 3.14, "highest_NQR_line_MHz": 1.77}, "Al": {"Vzz_1e21_V_per_m2": -0.69, "asymmetry": 0.64, "Vzz_axis": "along b", "isotope": "27Al", "quadrupole_coupling_size_MHz": 2.45, "highest_NQR_line_MHz": 0.688}, "H1": {"Vzz_1e21_V_per_m2": 3.45, "asymmetry": 0.13, "isotope": "2H", "quadrupole_coupling_size_MHz": 0.239, "highest_NQR_line_MHz": 0.187}, "H2": {"Vzz_1e21_V_per_m2": 3.63, "asymmetry": 0.11, "isotope": "2H", "quadrupole_coupling_size_MHz": 0.251, "highest_NQR_line_MHz": 0.195}, "P1": {"Vzz_1e21_V_per_m2": -0.59, "asymmetry": 0.02}, "P2": {"Vzz_1e21_V_per_m2": -2.36, "asymmetry": 0.25}, "O1": {"Vzz_1e21_V_per_m2": 10.0, "asymmetry": 0.34, "isotope": "17O", "quadrupole_coupling_size_MHz": 6.21, "highest_NQR_line_MHz": 1.82}, "O2": {"Vzz_1e21_V_per_m2": 8.76, "asymmetry": 0.66, "isotope": "17O", "quadrupole_coupling_size_MHz": 5.42, "highest_NQR_line_MHz": 1.52}, "O3": {"Vzz_1e21_V_per_m2": 8.97, "asymmetry": 0.42, "isotope": "17O", "quadrupole_coupling_size_MHz": 5.55, "highest_NQR_line_MHz": 1.61}, "O4": {"Vzz_1e21_V_per_m2": -13.6, "asymmetry": 0.74, "isotope": "17O", "quadrupole_coupling_size_MHz": 8.43, "highest_NQR_line_MHz": 2.33}, "O5": {"Vzz_1e21_V_per_m2": 9.7, "asymmetry": 0.67, "isotope": "17O", "quadrupole_coupling_size_MHz": 6.01, "highest_NQR_line_MHz": 1.68}, "O6": {"Vzz_1e21_V_per_m2": 8.98, "asymmetry": 0.33, "isotope": "17O", "quadrupole_coupling_size_MHz": 5.56, "highest_NQR_line_MHz": 1.63}, "O7": {"Vzz_1e21_V_per_m2": 10.2, "asymmetry": 0.35, "isotope": "17O", "quadrupole_coupling_size_MHz": 6.33, "highest_NQR_line_MHz": 1.85}}}, "ground_state": {"method": "r²SCAN+U", "program": "our DFT code", "energy_above_hull_meV_per_atom": 0, "magnetic_order": "ferromagnetic", "kind_of_order_is_decided_in_this_method": false}, "notes_on_the_results": {"notes": ["By Löwdin's projections, Al's p orbital along the axis of Vzz holds 0.39 electrons, and the two across it 0.40 each on average. These counts move charge from anions to cations, so they compare only between sites with like neighbours, and to about 0.03 electron. In our tests an imbalance of under 0.2 electron followed the gradient poorly.", "Where the asymmetry is near 1, Vzz's sign and axis say little.", "The remaining notes are on the crystal's structure and ground state.", "The magnetic order is undecided, since the lowest states are too close to rank with confidence."]}, "run_times": {"this_property": ["Our DFT code, r²SCAN+U single point with electric field gradients (50 atoms, 84 k-points, spin-polarised): 73 s on 16 vCPUs (AMD EPYC).", "Our DFT code, r²SCAN+U single point (50 atoms, 84 k-points, spin-polarised): 1.7 min on 16 vCPUs (AMD EPYC).", "Together these used 46 vCPU-minutes."]}}